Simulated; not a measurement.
{"formula": "Bi3O4F", "space_group": "C2/c", "property": "spin–orbit splittings at the band edges", "method": {"name": "r²SCAN with spin–orbit coupling", "program": "dft", "known_error": "In our tests on 11 semiconductors with no atom heavier than tellurium, r²SCAN's split-off energies were typically 5% under the measured ones (in Carrier and Wei, arXiv:cond-mat/0403409), while its gaps are usually too narrow, and its spin splittings have had only one test against measurement (Sakano et al., arXiv:1205.3005)."}, "notes": ["The bands, and so the gap, were made self-consistent with spin–orbit coupling, with no atom moved.", "The crystal has an inversion, which with time reversal keeps every level twofold, so no band's spins are split.", "Coordinates of k are in the reciprocal axes of the conventional cell.", "The remaining notes are on the crystal's structure and ground state.", "With spin–orbit coupling a gap in r²SCAN is usually too narrow, so it needn't be nearer the real one than the gap without."], "caution": "The crystal's structure or ground state is in some doubt; see the notes after the results.", "structure": {"cell": {"a": 17.566, "b": 5.648, "c": 5.762, "beta": 100.19}, "sites": [["Bi", "4e", 0, 0.7091, 0.25], ["Bi", "8f", 0.1567, 0.2093, 0.2829], ["O", "8f", 0.07, 0.4327, 0.111], ["O", "8f", 0.1013, 0.0448, 0.5485], ["F", "4c", 0.25, 0.25, 0]], "relaxed_in": "r²SCAN", "starting_structure": "a calculated one from the Materials Project"}, "values": {"r²SCAN_gap_without_the_coupling_eV": 2.96, "r²SCAN_gap_with_the_coupling_eV": 2.67, "valence_top_at": "zone-boundary point k = (0.5, 0.5, 0)", "conduction_bottom_at": "zone-boundary point k = (1, 0, 0)", "valence_spin_splitting_meV": 0, "valence_spin_splitting_coefficient_α_eV_Å": 0, "conduction_spin_splitting_meV": 0, "conduction_spin_splitting_coefficient_α_eV_Å": 0}, "ground_state": {"method": "r²SCAN", "program": "dft", "energy_above_hull_meV_per_atom": 31, "magnetic_order": "none"}, "notes_on_the_results": {"notes": ["Without the coupling, neither edge is a threefold level that lies clear of the other bands, so no split-off energy is given.", "The remaining notes are on the crystal's structure and ground state.", "Another structure of this formula, one from the Materials Project in space group P2/c, lies 17 meV per atom below the crystal.", "Without spin–orbit coupling, a wide gap in r²SCAN of an oxide of Bi is typically within about 10% of the measured edge of absorption."]}, "run_times": {"this_property": ["r²SCAN+SOC single point with band energies (16 atoms, 36 k-points, with a search for the band edges over many further k-points): 17 s on 16 vCPUs (AMD EPYC)."]}}